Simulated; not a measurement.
{"material": "amorphous SiO₂/largely crystalline HfO₂ with an oxide layer of 75% Na and 25% In", "family": "dipole layers between amorphous silica and largely crystalline hafnia", "design": {"dopant": "In", "codopant": "Na", "share": 75}, "added_cations_1e14_per_cm2": {"In": 1.81, "Na": 5.44}, "method": "Learned potentials made this structure. NEP89 quenched the two films, and PET-MAD relaxed them, and then, with every mass set to 25 u, melted the middle of the stack at 5000 K, held it at 3200 K for 4.5 ps, cooled it to 1400 K in 9 ps and then to 100 K, and relaxed it. r²SCAN at 500 eV (PAW, Γ point, dipole correction) then relaxed it for up to 12 steps, towards 0.12 eV/Å. Atoms tagged 0 stayed where the potentials put them, and those tagged 2 moved as one body. The undoped stacks' and crystalline oxides' values were calculated beforehand in the DFT code, with the same PAW files. A threshold shift is the vacuum step of a blank, which is the same stack with a layer of HfO₂, less this stack's.", "check_against_measurements": "This method missed its check: for six elements, differences between mean shifts were 0.32 V off, where 0.25 was allowed and predicting no change gives 0.44. That supports a large change's direction, and not its size. The other quantities are unchecked. No measured shift was compared for In. No measured shift was compared for Na.", "limits": "There is no silicon channel, gate metal or fixed charge, and the layer was put at the interface by hand. The potentials have no explicit long-range electrostatics. PET-MAD's energies favour large dipoles more than r²SCAN's do, so it probably exaggerates differences between layers. The slab's free faces can set its gap. The melt's height is fixed by an assumed volume for each oxide, which the added thickness mostly repeats.", "note": "This is one small glass. Its step scatters from glass to glass by 0.6 to 1.2 V, depending on the layer, so only the mean of many is a prediction. A state's shares are as the DFT code divides it among the atoms, and another division would give other shares.", "zero_of_the_shifts": "The blank only adds HfO₂ to HfO₂, which should shift nothing, yet its vacuum step lies 0.26 ± 0.05 V from that of the stack with no layer, for an unknown cause. So the zero of these shifts is unsure by about that much, and those from the blank were mostly more negative than the measured ones.", "threshold_shift_of_all_cells_V": {"mean": -1.382, "standard_error": 0.087, "cells": 126, "mean_from_the_stack_with_no_layer": -1.115}, "r2SCAN": {"vacuum_step_hafnia_less_silica_eV": -0.088, "slab_gap_eV": 3.481, "highest_filled_state_shares": {"O": 0.94, "Si": 0.01, "Hf": 0.03, "Na": 0.01, "In": 0.0}, "lowest_empty_state_shares": {"O": 0.56, "Si": 0.09, "Hf": 0.04, "Na": 0.1, "In": 0.22}, "threshold_shift_V": -0.888, "largest_force_left_eV_per_angstrom": 0.437, "dopants": {"In": {"effective_coordination_number": 4.55, "oxygen_bond_angstrom": 2.139, "share_of_its_oxygens_on_Si": 0.62, "share_of_its_oxygens_on_Hf": 0.5}, "Na": {"effective_coordination_number": 4.11, "oxygen_bond_angstrom": 2.454, "share_of_its_oxygens_on_Si": 0.59, "share_of_its_oxygens_on_Hf": 0.48}}, "Si_O_Si_bridges": 42, "oxygens_on_one_Si": 13, "O_O_bonds": 0}, "structure_from_the_learned_potentials": {"cell_angstrom": [10.5, 10.5, 29.0], "elements": "O O O O O O Si O Si Si Si O O O O O Si Si Si O O O O O O Si Si Si O O O Si O O O O Si O O O O Si O O O O Si Si O O Si Si O O Si O O O O O Si Si Si Si O O O Si O O O Si O O Hf O O Hf O Hf O O O Hf O Hf O O O O Hf O Hf Hf Hf Hf O O O O O O Hf O O O Hf O Hf O O O O Hf O O Hf Hf O O O Hf O O Hf O Hf O O O Hf Hf O O O Hf Hf O O O O Hf O O Na O O O Na O Na In O Na Na In Na O", "tags": "10111001101101000101001001100010000101111001000010001111001111100101010121112212222122111221211121121122211112112222121221122112211122122111222111111111111111", "positions_angstrom": [[7.956, 2.301, 10.489], [5.072, 6.774, 6.764], [5.623, 9.177, 10.66], [7.909, 2.596, 13.095], [9.626, 10.447, 12.196], [7.881, 7.636, 6.427], [1.552, 8.604, 6.77], [6.41, 0.756, 12.046], [3.146, 5.55, 10.057], [4.148, 9.952, 6.602], [5.672, 9.834, 12.15], [3.213, 3.991, 10.696], [2.979, 3.093, 6.672], [3.608, 2.233, 12.702], [3.766, 5.393, 8.494], [9.77, 1.144, 8.859], [4.413, 2.364, 6.903], [3.613, 10.306, 16.103], [8.202, 1.289, 9.263], [4.122, 6.346, 11.041], [1.189, 4.68, 8.253], [5.832, 3.13, 6.595], [0.824, 8.48, 12.582], [2.469, 7.542, 7.634], [9.342, 5.638, 5.706], [4.539, 6.27, 12.773], [3.268, 0.742, 12.156], [9.357, 4.074, 6.153], [6.7, 7.83, 8.619], [0.802, 9.751, 7.633], [1.606, 6.211, 10.038], [0.252, 5.694, 9.114], [4.373, 0.968, 6.055], [9.897, 6.681, 8.114], [2.63, 5.498, 6.171], [7.894, 7.885, 10.907], [3.447, 0.871, 9.056], [1.708, 0.475, 12.342], [0.719, 9.821, 10.192], [5.749, 3.215, 11.443], [8.586, 7.239, 13.378], [7.42, 2.819, 6.875], [1.883, 1.278, 8.873], [4.304, 4.634, 13.084], [0.444, 3.66, 6.065], [4.423, 2.023, 8.491], [1.805, 4.212, 6.797], [0.62, 0.262, 8.872], [7.271, 8.467, 16.149], [3.784, 10.035, 8.195], [9.432, 7.019, 6.574], [6.34, 7.835, 7.041], [4.215, 10.092, 12.804], [9.774, 5.093, 10.22], [7.012, 8.826, 9.889], [3.071, 6.936, 13.182], [8.34, 2.939, 5.467], [7.462, 1.465, 7.808], [7.373, 2.217, 15.734], [3.723, 0.719, 10.612], [4.207, 3.544, 11.918], [7.29, 7.446, 12.419], [8.405, 1.832, 14.501], [3.541, 6.37, 7.219], [8.438, 3.956, 7.551], [7.738, 10.241, 9.594], [2.795, 9.296, 5.897], [6.965, 2.224, 11.83], [5.598, 9.187, 6.477], [6.6, 8.83, 13.01], [0.24, 7.899, 6.03], [0.58, 9.889, 11.815], [7.724, 3.256, 21.515], [3.853, 1.522, 19.887], [8.128, 6.646, 19.371], [7.07, 5.388, 16.355], [7.724, 10.258, 21.516], [3.886, 1.503, 22.012], [0.784, 9.34, 19.204], [1.22, 6.752, 23.107], [7.768, 1.505, 23.472], [10.252, 6.754, 21.713], [10.252, 3.254, 21.715], [3.054, 3.287, 18.939], [2.515, 5.002, 23.483], [1.221, 3.252, 23.108], [2.652, 3.998, 17.055], [3.256, 8.953, 15.289], [9.028, 8.376, 19.903], [7.768, 5.004, 23.47], [6.475, 3.251, 23.102], [6.3, 6.777, 18.801], [9.138, 5.003, 22.0], [1.884, 7.885, 14.42], [4.22, 6.83, 19.018], [2.536, 0.04, 19.352], [0.074, 1.502, 23.528], [0.355, 9.263, 15.054], [4.321, 6.84, 17.061], [5.328, 1.501, 23.533], [7.295, 10.426, 18.432], [1.518, 1.731, 18.747], [1.221, 10.251, 23.108], [0.074, 5.003, 23.529], [2.474, 6.756, 21.526], [5.018, 3.132, 17.908], [9.984, 3.336, 19.004], [9.083, 4.997, 19.938], [1.206, 5.284, 17.213], [10.25, 10.252, 21.717], [9.427, 1.504, 19.876], [1.076, 6.395, 15.477], [4.999, 10.252, 21.72], [6.475, 6.751, 23.101], [2.515, 1.506, 23.485], [5.328, 8.501, 23.533], [0.747, 7.392, 19.565], [9.138, 1.503, 22.0], [9.464, 0.23, 17.09], [2.473, 3.257, 21.525], [7.725, 6.756, 21.515], [6.729, 3.573, 17.117], [2.143, 6.779, 18.408], [2.516, 8.504, 23.482], [3.887, 8.502, 22.01], [7.93, 3.19, 18.503], [5.923, 6.967, 16.015], [5.328, 5.002, 23.533], [7.767, 8.504, 23.47], [10.164, 4.012, 17.143], [9.213, 10.286, 18.994], [7.116, 10.408, 16.464], [0.074, 8.501, 23.53], [4.999, 3.252, 21.72], [3.678, 8.552, 19.907], [6.475, 10.251, 23.102], [9.138, 8.502, 22.0], [3.303, 10.047, 17.654], [1.21, 4.424, 19.213], [9.953, 6.737, 18.196], [4.999, 6.751, 21.719], [3.886, 5.002, 22.012], [2.473, 10.258, 21.526], [3.899, 5.004, 19.833], [9.174, 6.432, 15.803], [5.204, 0.163, 15.979], [5.279, 6.728, 14.233], [9.976, 2.042, 14.67], [7.502, 5.555, 9.947], [6.252, 6.277, 12.103], [6.337, 1.841, 19.741], [9.213, 9.201, 13.814], [8.028, 0.227, 14.557], [0.108, 6.544, 11.847], [3.422, 3.106, 15.155], [0.57, 0.703, 15.86], [10.085, 3.05, 11.306], [2.598, 1.004, 15.584]]}, "structure_after_r2SCAN": {"cell_angstrom": [10.5, 10.5, 29.0], "elements": "O O O O O O Si O Si Si Si O O O O O Si Si Si O O O O O O Si Si Si O O O Si O O O O Si O O O O Si O O O O Si Si O O Si Si O O Si O O O O O Si Si Si Si O O O Si O O O Si O O Hf O O Hf O Hf O O O Hf O Hf O O O O Hf O Hf Hf Hf Hf O O O O O O Hf O O O Hf O Hf O O O O Hf O O Hf Hf O O O Hf O O Hf O Hf O O O Hf Hf O O O Hf Hf O O O O Hf O O Na O O O Na O Na In O Na Na In Na O", "tags": "10111001101101000101001001100010000101111001000010001111001111100101010121112212222122111221211121121122211112112222121221122112211122122111222111111111111111", "positions_angstrom": [[7.881, 2.392, 10.384], [5.072, 6.774, 6.764], [5.572, 9.271, 10.602], [7.785, 2.886, 12.922], [9.563, 10.646, 12.183], [7.881, 7.636, 6.427], [1.552, 8.604, 6.77], [6.287, 0.952, 11.919], [3.111, 5.663, 10.039], [4.148, 9.952, 6.602], [5.603, 10.005, 12.065], [3.14, 4.144, 10.71], [2.979, 3.093, 6.672], [3.59, 2.381, 12.641], [3.766, 5.393, 8.494], [9.77, 1.144, 8.859], [4.413, 2.364, 6.903], [3.389, 10.782, 15.825], [8.202, 1.289, 9.263], [4.009, 6.532, 11.051], [1.189, 4.68, 8.253], [5.832, 3.13, 6.595], [0.755, 8.67, 12.585], [2.469, 7.542, 7.634], [9.342, 5.638, 5.706], [4.333, 6.467, 12.772], [3.217, 0.888, 12.137], [9.357, 4.074, 6.153], [6.7, 7.83, 8.619], [0.802, 9.751, 7.633], [1.594, 6.319, 9.957], [0.252, 5.694, 9.114], [4.373, 0.968, 6.055], [9.897, 6.681, 8.114], [2.63, 5.498, 6.171], [7.834, 7.937, 10.908], [3.447, 0.871, 9.056], [1.638, 0.671, 12.243], [0.664, 9.841, 10.198], [5.673, 3.436, 11.321], [8.486, 7.485, 13.411], [7.42, 2.819, 6.875], [1.883, 1.278, 8.873], [4.231, 4.808, 13.081], [0.444, 3.66, 6.065], [4.423, 2.023, 8.491], [1.805, 4.212, 6.797], [0.62, 0.262, 8.872], [6.813, 8.904, 16.067], [3.784, 10.035, 8.195], [9.432, 7.019, 6.574], [6.34, 7.835, 7.041], [4.161, 10.226, 12.765], [9.814, 5.124, 10.264], [6.972, 8.858, 9.88], [2.777, 6.978, 13.207], [8.34, 2.939, 5.467], [7.462, 1.465, 7.808], [7.106, 2.682, 15.494], [3.717, 0.782, 10.605], [4.16, 3.716, 11.905], [7.2, 7.617, 12.433], [8.207, 2.192, 14.389], [3.541, 6.37, 7.219], [8.438, 3.956, 7.551], [7.732, 10.252, 9.586], [2.795, 9.296, 5.897], [6.861, 2.406, 11.684], [5.598, 9.187, 6.477], [6.573, 9.062, 12.939], [0.24, 7.899, 6.03], [0.501, 10.055, 11.805], [6.981, 3.942, 21.223], [3.134, 2.165, 19.592], [7.455, 7.408, 19.04], [6.435, 5.822, 16.275], [6.98, 10.943, 21.224], [3.142, 2.188, 21.721], [0.252, 9.986, 18.903], [0.477, 7.437, 22.816], [7.025, 2.19, 23.181], [9.509, 7.439, 21.422], [9.508, 3.939, 21.424], [2.374, 3.828, 18.49], [1.772, 5.688, 23.192], [0.477, 3.937, 22.816], [1.864, 4.583, 16.686], [3.152, 9.35, 15.091], [8.433, 9.067, 19.632], [7.024, 5.689, 23.179], [5.732, 3.936, 22.81], [5.617, 7.553, 18.395], [8.394, 5.688, 21.708], [1.704, 8.201, 14.383], [3.532, 7.381, 18.703], [2.093, 0.532, 18.976], [-0.669, 2.188, 23.236], [0.29, 9.766, 14.998], [3.607, 7.179, 16.764], [4.585, 2.187, 23.242], [6.849, 10.987, 18.222], [1.146, 1.994, 17.885], [0.478, 10.936, 22.816], [-0.67, 5.689, 23.238], [1.731, 7.441, 21.234], [4.244, 3.612, 17.357], [9.022, 4.094, 18.752], [8.191, 5.684, 19.639], [0.448, 5.879, 17.004], [9.507, 10.937, 21.425], [8.931, 2.206, 19.57], [0.499, 6.861, 15.249], [4.255, 10.937, 21.429], [5.731, 7.436, 22.81], [1.772, 2.191, 23.193], [4.584, 9.186, 23.241], [0.166, 8.081, 19.397], [8.395, 2.188, 21.709], [9.013, 0.71, 16.831], [1.73, 3.942, 21.233], [6.982, 7.441, 21.223], [6.058, 3.949, 16.758], [1.46, 7.293, 18.217], [1.772, 9.19, 23.19], [3.144, 9.187, 21.719], [7.051, 3.59, 18.298], [5.379, 7.473, 15.991], [4.584, 5.687, 23.241], [7.024, 9.189, 23.178], [9.264, 4.755, 16.883], [8.776, 10.947, 18.753], [6.818, 10.848, 16.258], [-0.67, 9.186, 23.238], [4.256, 3.937, 21.429], [2.948, 9.131, 19.62], [5.732, 10.936, 22.811], [8.395, 9.187, 21.708], [3.078, 10.506, 17.388], [0.479, 4.724, 18.873], [9.378, 7.328, 18.088], [4.256, 7.436, 21.427], [3.142, 5.687, 21.72], [1.73, 10.944, 21.234], [3.229, 5.566, 19.475], [8.504, 6.089, 15.197], [4.953, 0.739, 15.722], [5.014, 7.144, 14.132], [9.775, 2.47, 14.53], [7.568, 5.599, 10.11], [6.161, 6.433, 12.172], [5.61, 2.079, 19.435], [9.073, 9.477, 13.899], [7.832, 0.594, 14.391], [0.318, 6.581, 11.92], [3.021, 3.588, 15.094], [0.398, 1.238, 15.913], [10.032, 2.854, 11.928], [2.379, 1.413, 15.231]]}, "run_times": ["melt and quench of 2 cells with the learned potential PET-MAD, 64 runs (158 atoms): 2,750 to 7,012 s each on 4 vCPUs (AMD EPYC, Intel Xeon).", "r²SCAN relaxation, 126 runs (158 atoms): 117 to 786 s each on 16 vCPUs (AMD EPYC, Intel Xeon).", "HSE06 single point, 4 runs (158 atoms): 365 to 646 s each on 16 vCPUs (AMD EPYC)."]}